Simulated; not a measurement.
{"formula": "La5PS4", "space_group": "I4/mmm", "property": "band gap", "method": {"name": "HSE06, without phonons or spin–orbit coupling", "program": "dft", "known_error": "In our tests HSE06 closed several narrow gaps, of up to 0.3 eV, and an optical one of 0.75 eV. A zero can also be false where the real crystal has a lower symmetry."}, "notes": ["The calculation keeps the crystal's symmetry, so it could miss a gap that needs orbitals or charges to order, or atoms to pair."], "values": {"band_gap_eV": 0.0}, "structure": {"cell": {"a": 4.174, "c": 29.51}, "sites": [["La", "2a", 0, 0, 0], ["La", "4e", 0, 0, 0.2007], ["La", "4e", 0, 0, 0.4001], ["P", "2b", 0, 0, 0.5], ["S", "4e", 0, 0, 0.1008], ["S", "4e", 0, 0, 0.3]], "relaxed_in": "r²SCAN+rVV10", "starting_structure": "a calculated one from the Alexandria database"}, "ground_state": {"method": "r²SCAN+rVV10", "program": "dft", "energy_above_hull_meV_per_atom": 10, "band_gap_eV": 0.0, "magnetic_order": "none"}, "run_times": {"this_property": ["HSE06 single point with band energies (10 atoms, 81 k-points, bands at 8 k-points): 3.6 min on 16 vCPUs (AMD EPYC)."]}}